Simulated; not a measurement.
{"formula": "Ag6ZnGa8", "space_group": "R-3", "property": "electric field gradients and quadrupole couplings", "method": {"name": "r²SCAN", "program": "dft", "known_error": "In our tests on 74 crystals, 83 quadrupole couplings of various elements lay typically 10% from the measured ones, and within 25% four times in five, though small ones can be far off."}, "notes": ["The gradients are for atoms at rest. Vzz is the tensor's principal value of largest size. A coupling is the size of eQVzz/h, for the isotope's tabulated quadrupole moment Q (Stone, IAEA, INDC(NDS)-0833, 2021). A site's number counts its element's sites in the structure's order."], "caution": "Some of these results are doubtful; see the notes after them.", "structure": {"cell": {"a": 7.5, "c": 16.492}, "sites": [["Ag", "18f", 0.0487, 0.2507, 0.6419], ["Zn", "3a", 0, 0, 0], ["Ga", "6c", 0, 0, 0.2294], ["Ga", "18f", 0.0087, 0.3302, 0.1403]], "relaxed_in": "r²SCAN", "starting_structure": "a calculated one from the Alexandria database"}, "values": {"sites": {"Ag": {"Vzz_1e21_V_per_m2": 3.35, "asymmetry": 0.57}, "Zn": {"Vzz_1e21_V_per_m2": 7.55, "asymmetry": 0.0, "isotope": "67Zn", "quadrupole_coupling_size_MHz": 22.3, "highest_NQR_line_MHz": 6.68}, "Ga1": {"Vzz_1e21_V_per_m2": -1.26, "asymmetry": 0.0, "Vzz_axis": "along c", "isotope": "69Ga", "quadrupole_coupling_size_MHz": 5.21, "highest_NQR_line_MHz": 2.61}, "Ga2": {"Vzz_1e21_V_per_m2": -4.32, "asymmetry": 0.41, "Vzz_axis": "at 27° to its shortest bond (to Ga)", "isotope": "69Ga", "quadrupole_coupling_size_MHz": 17.8, "highest_NQR_line_MHz": 9.17}}}, "ground_state": {"method": "r²SCAN", "program": "dft", "energy_above_hull_meV_per_atom": 77, "magnetic_order": "none"}, "notes_on_the_results": {"notes": ["By Löwdin's projections, Ga1's p orbital along the axis of Vzz holds 0.83 electrons, and the two across it 0.70 each on average; Ga2's p orbital along the axis of Vzz holds 0.77 electrons, and the two across it 0.75 each on average. These counts move charge from anions to cations, so they compare only between sites with like neighbours, and to about 0.03 electron. In our tests an imbalance of under 0.2 electron followed the gradient poorly.", "At Ag and Zn, a coarser mesh of k-points may change the gradient by up to a quarter, or by 0.04 × 10²¹ V/m² where it is small."]}, "run_times": {"this_property": ["r²SCAN single point with electric field gradients, 2 runs (15 atoms): 15 s (9×9×9 k-mesh) and 20 s (7×7×7 k-mesh) on 16 vCPUs.", "r²SCAN single point (15 atoms, 7×7×7 k-mesh): 25 s on 16 vCPUs (Intel Xeon).", "Together these used 16 vCPU-minutes."]}}